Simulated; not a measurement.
{"formula": "K2InCrBr6", "space_group": "P2_1/c", "property": "relaxed structure and formation energy", "method": {"name": "r²SCAN+U+rVV10 (U = 1 eV on Cr)", "program": "dft", "known_error": "On oxides and halides with a U in our tests, it missed measured formation enthalpies by 0.03 eV per atom and volumes by 2% on average. Its competing phases and elements may have used any of our builds. Put on one zero, their energies agreed within 0.13 meV per atom in nine of ten, but about one magnetic run in fifty ended in another state."}, "notes": ["A learned potential took the relaxation's first steps, and DFT finished it. No distortion of lower symmetry was looked for, except any that an order of spins or orbitals brings, so the crystal may be unstable against one.", "The hull is built from a list of measured and predicted phases of these elements, in the same method. Most of those were relaxed by a learned potential and then loosely by DFT, which in a few left the potential's cell as it was.", "The energies of the metals with a U, and of O₂, F₂ and Cl₂, each have a shift that is fitted to measured formation enthalpies.", "A label such as Br1 counts that element's sites, in the structure's order.", "The formation energy is relative to bcc K, fcc In, Cr's fitted energy and solid Br₂.", "Our list of phases has no other structure of this formula, so none was compared.", "Its gap is called direct or indirect in the zone of the magnetic cell, which is twice as large as the crystal's primitive cell and folds its bands.", "In our tests on five chlorides and bromides, the gap in r²SCAN with a U was up to 1.5 eV too narrow.", "r²SCAN+U+rVV10 can choose the wrong magnetic order, or give one to a crystal that really has none."], "structure": {"cell": {"a": 7.312, "b": 7.91, "c": 13.022, "beta": 124.4}, "sites": [["K", "4e", 0.2873, 0.086, 0.7544], ["In", "2a", 0, 0, 0], ["Cr", "2d", 0.5, 0, 0.5], ["Br", "4e", 0.1745, 0.0192, 0.2731], ["Br", "4e", 0.2581, 0.6673, 0.0475], ["Br", "4e", 0.383, 0.2213, 0.0472]], "relaxed_in": "r²SCAN+U+rVV10 (U = 1 eV on Cr)", "before_relaxation": {"source": "a calculated one from the Alexandria database", "space_group": "P2_1/c", "cell": {"a": 7.611, "b": 7.985, "c": 13.303, "beta": 124.3}, "sites": [["K", "4e", 0.2791, 0.0775, 0.7541], ["In", "2a", 0, 0, 0], ["Cr", "2d", 0.5, 0, 0.5], ["Br", "4e", 0.1823, 0.0205, 0.2791], ["Br", "4e", 0.2753, 0.671, 0.0497], ["Br", "4e", 0.3832, 0.2291, 0.0493]]}}, "values": {"formation_energy_eV_per_atom": -1.328, "energy_above_hull_meV_per_atom": 53, "band_gap_eV": 0.73, "gap_is_direct": true, "least_direct_gap_eV": 0.73, "density_g_per_cm3": 3.87, "volume_Å3_per_atom": 31.07, "magnetic_order": "antiferromagnetic", "kind_of_order_is_decided_in_this_method": true, "net_moment_μB_per_formula_unit": 0.0, "dimensions_of_bonding": 3, "is_polar": false, "nearest_neighbours_Å": {"Cr–Br": 2.54, "In–Br": 3.03, "K–Br": 3.27}, "neighbours": {"K": "8 Br at 3.27 to 3.75 Å [1 more Br at 4.23 Å]", "In": "6 Br (2 at 3.03, 2 at 3.06 and 2 at 3.09 Å) [InBr₆ octahedron, angles 87 to 93°]", "Cr": "6 Br (2 at 2.54, 2 at 2.55 and 2 at 2.56 Å) [CrBr₆ octahedron]", "Br1": "1 Cr at 2.54 Å, 1 In at 3.03 Å and 2 K at 3.27 and 3.29 Å", "Br2": "1 Cr at 2.55 Å, 1 In at 3.09 Å and 3 K (1 at 3.27, 1 at 3.44 and 1 at 3.75 Å)", "Br3": "1 Cr at 2.56 Å, 1 In at 3.06 Å and 3 K (1 at 3.37, 1 at 3.50 and 1 at 3.63 Å)"}, "lowest_mixture_of_other_formulas": [{"formula": "KCrBr3", "space_group": "Pnma", "share_of_atoms": 0.5, "formation_energy_eV_per_atom": -1.38, "structure_is_by_analogy": true}, {"formula": "KInBr3", "space_group": "P-3", "share_of_atoms": 0.5, "formation_energy_eV_per_atom": -1.383, "structure_is_from": "the Materials Project"}], "energy_above_that_mixture_meV_per_atom": 53}, "notes_on_the_results": {"notes": ["Through its 6 Br, In shares corners with 6 Cr. Through its 6 Br, Cr shares corners with 6 In. That count leaves out K.", "Occupations of the d shells' natural orbitals, out of 1 for each spin, with U = 1 eV on Cr: Cr, majority 0.99 × 3, 0.49, 0.47 and minority 0.22 × 2, 0.06 × 3."]}, "run_times": {"relaxation_and_ground_state": ["The learned potential PET-OMat, first guess at the structure, which DFT may not use (20 atoms): 12 s on 4 vCPUs (AMD EPYC).", "r²SCAN+U+rVV10 single point, 13 runs (spin-polarised): from 10 s (20 atoms, 18 k-points) to 37 s (20 atoms, 64 k-points) on 16 vCPUs (Intel Xeon), summing to 4.0 min.", "r²SCAN+U+rVV10 relaxation, 3 runs (spin-polarised): from 31 s (20 atoms, 18 k-points, 6 steps) to 43 s (40 atoms, 16 k-points, 5 steps) on 16 vCPUs (Intel Xeon), summing to 1.8 min.", "r²SCAN+U+rVV10 single point with band energies, 2 runs (40 atoms, 32 k-points, spin-polarised): 76 s (bands at 30 k-points) and 2.2 min (bands at 53 k-points) on 16 vCPUs (Intel Xeon).", "Together these used 2.5 vCPU-hours."]}}